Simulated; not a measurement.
{"formula": "GdO(OH)", "space_group": "P2_1/m", "property": "band gap", "method": {"name": "HSE06, without phonons or spin–orbit coupling", "program": "dft", "known_error": "In our tests on crystals other than halides to which it gave 4 to 6 eV, HSE06 missed 14 measured band gaps by 0.4 eV on average, nearly always too narrow, and 28 edges of absorption by as much, either way."}, "notes": ["HSE06 with spin–orbit coupling isn't set up here for magnets.", "Coordinates of k are in the reciprocal axes of the conventional cell.", "The remaining notes are on the crystal's structure and ground state.", "r²SCAN can choose the wrong magnetic order, or give one to a crystal that really has none."], "structure": {"cell": {"a": 4.343, "b": 3.711, "c": 6.082, "beta": 108.72}, "sites": [["Gd", "2e", 0.1672, 0.25, 0.3099], ["O", "2e", 0.7357, 0.25, 0.4528], ["O", "2e", 0.7469, 0.25, 0.9385], ["H", "2e", 0.5199, 0.25, 0.9244]], "relaxed_in": "r²SCAN", "starting_structure": "a calculated one from the Materials Project"}, "values": {"band_gap_eV": 5.5, "gap_type": "indirect", "valence_top_at": "zone-boundary point k = (0, 0, 0.5)", "conduction_bottom_at": "Γ", "least_direct_gap_eV": 5.59, "least_direct_gap_at": "Γ", "band_gap_with_spin_orbit_eV": null}, "ground_state": {"method": "r²SCAN", "program": "dft", "energy_above_hull_meV_per_atom": 0, "band_gap_eV": 4.37, "magnetic_order": "antiferromagnetic"}, "run_times": {"this_property": ["HSE06 single point with band energies (8 atoms, 75 k-points, bands at 9 k-points, spin-polarised): 23 s on 16 vCPUs (AMD EPYC)."]}}